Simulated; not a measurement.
{"formula": "Cs3Na2I5", "space_group": "Immm", "property": "band gap", "method": {"name": "HSE06, without phonons or spin–orbit coupling, but for the values that name the coupling", "program": "dft"}, "notes": ["The change that spin–orbit coupling makes to the gap is from HSE06 made self-consistent with it."], "structure": {"cell": {"a": 4.668, "b": 6.363, "c": 29.226}, "sites": [["Cs", "2a", 0, 0, 0], ["Cs", "4j", 0.5, 0, 0.3901], ["Na", "4j", 0.5, 0, 0.2139], ["I", "2c", 0.5, 0.5, 0], ["I", "4i", 0, 0, 0.2838], ["I", "4j", 0.5, 0, 0.1085]], "relaxed_in": "r²SCAN+rVV10", "starting_structure": "a calculated one, made by putting other elements into a structure from the Materials Project or the Crystallography Open Database and relaxing it with the learned potential PET-OMat"}, "values": {"band_gap_eV": 4.74, "gap_type": "direct", "valence_top_at": "Γ", "conduction_bottom_at": "Γ", "least_direct_gap_eV": 4.74, "band_gap_with_spin_orbit_eV": 4.43, "least_direct_gap_with_spin_orbit_eV": 4.43}, "ground_state": {"method": "r²SCAN+rVV10", "program": "dft", "energy_above_hull_meV_per_atom": 23, "band_gap_eV": 4.3, "band_gap_with_spin_orbit_eV": 4.02, "magnetic_order": "none"}, "notes_on_the_results": {"on_the_method": {"known_error": "In our tests on ten ionic halides to which it gave 4 to 6 eV, HSE06 was 1.1 to 2.6 eV narrower than the measured band gap."}}, "run_times": {"this_property": ["HSE06 single point with band energies (10 atoms, 15 k-points, bands at 5 k-points): 20 s on 16 vCPUs (Intel Xeon).", "HSE06 single point (10 atoms, 15 k-points): 16 s on 16 vCPUs (Intel Xeon).", "HSE06+SOC single point (10 atoms, 15 k-points): 1.7 min on 16 vCPUs (Intel Xeon).", "Together these used 36 vCPU-minutes."]}}